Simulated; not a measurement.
{"formula": "CsBa(CO3)2", "space_group": "C2/c", "property": "orbital make-up of the electronic states", "method": {"name": "r²SCAN, with Löwdin's projections of the states", "program": "our DFT code", "known_error": "In our tests on 61 crystals, our DFT code and VASP agreed within 0.05 eV on a centre and 1 point on a share nine times in ten, but another choice of orbitals often changes a share by 10 to 60% of itself, and typically moves a centre by 0.1 eV, or by 0.3 for an early metal's d and 0.7 for a metal's p."}, "notes": ["Our DFT code projects the states on free atoms' orbitals, made orthogonal by Löwdin's method, and our own script averages over energy, so counts and shares are approximate.", "A shell's centre is the mean energy of the middle 80% of its filled states, over all its element's atoms, and its marks are the means around their 10% and 90% points. Its count includes its share of the bonds, so a formally empty shell has one too.", "What a shell has below the lowest energy that is counted, as in the 2s bands of N, O and F, is left out, so its count can be short.", "Energies are from the Fermi level, and states are counted down to −12 eV, or −17 for Cs 5p and Ba 5p. A shell may have gaps between its marks, so its centre is a mean and needn't be a level. Weight in a distant band can pull a mark far out, and the centre too.", "Densities of states are of both spins, and are converged to about 5%, except beside narrow peaks and in dips. Those at the Fermi level are averaged over about 0.1 eV, so beside a steep edge they take in its tail.", "The empty d shell of Cs isn't projected on, though those of Ca, Sr and Ba are. So the other atoms' figures take in part of that weight, and can read up to about a fifth higher than they would beside one of those three.", "The rest of the states lies in shells that aren't named, such as most elements' outer s, or in no orbital, as between the atoms. Most metals' empty p shells aren't projected on, so their neighbours' counts and shares take in part of that weight.", "The empty d shell of Ba is projected on for the shares, and not for the counts.", "The d shell of Ba is wide enough to take in part of the neighbours' states, so its weight at the Fermi level can be too high.", "These states are calculated without spin–orbit coupling, which would split Ba 5p and Cs 5p.", "The remaining notes are on the crystal's structure and ground state.", "r²SCAN can give a metal moments that are too large, or that the real one lacks, and can choose the wrong order."], "caution": "The crystal's structure or ground state is in some doubt; see the notes after the results.", "structure": {"cell": {"a": 9.608, "b": 10.697, "c": 7.842, "beta": 113.45}, "sites": [["Cs", "4e", 0, 0.1306, 0.25], ["Ba", "4e", 0, 0.6123, 0.25], ["C", "8f", 0.233, 0.3863, 0.2625], ["O", "8f", 0.1033, 0.3871, 0.1243], ["O", "8f", 0.1818, 0.2095, 0.7056], ["O", "8f", 0.2266, 0.0182, 0.6315]], "relaxed_in": "r²SCAN", "starting_structure": "a calculated one from the Alexandria database"}, "values": {"filled_shells": {"Cs 5p": {"electrons_per_atom": 6.0, "centre_eV": -6.37, "lower_mark_eV": -6.9, "upper_mark_eV": -5.4}, "Ba 5p": {"electrons_per_atom": 5.9, "centre_eV": -10.83, "lower_mark_eV": -11.0, "upper_mark_eV": -8.9}, "C 2p": {"electrons_per_atom": 1.3, "centre_eV": -5.85, "lower_mark_eV": -6.7, "upper_mark_eV": -5.4}, "O 2p": {"electrons_per_atom": 4.8, "centre_eV": -3.14, "lower_mark_eV": -6.9, "upper_mark_eV": -1.0}}, "states_at_the_fermi_level_per_eV_per_atom": 0.54, "mean_states_per_eV_per_atom_in_ranges_from_the_fermi_level": {"−1.5 to 0 eV": 0.43, "−0.3 to 0 eV": 0.32, "0 to 0.3 eV": 0.35, "0 to 1.5 eV": 0.069}, "shares_at_the_fermi_level_percent": {"O 2p": 96, "Ba 5d": 2, "the rest": 1}, "states_at_the_fermi_level_per_eV_per_atom_of_its_element": {"Ba 5d": 0.12, "C 2p": 0.001, "O 2p": 0.86}}, "ground_state": {"method": "r²SCAN", "program": "our DFT code", "energy_above_hull_meV_per_atom": 68, "magnetic_order": "ferromagnetic", "kind_of_order_is_decided_in_this_method": false}, "notes_on_the_results": {"notes": ["Within 1.5 eV of the Fermi level the density of states, per eV and atom and averaged over about 0.1 eV, is highest (2.10) at the lower end of that range. Within 1.5 eV of the Fermi level it is lowest (0.000) at the upper end of that range.", "The remaining notes are on the crystal's structure and ground state.", "The crystal's carriers and moments are those of holes in its anions' p bands. A functional without exact exchange spreads such holes too far, and so can a hybrid on the same symmetric structure. A real crystal would probably trap them, on single anions or in bonds between two, and not be a magnetic metal."]}, "run_times": {"this_property": ["Our DFT code, r²SCAN single point with density of states, 2 runs (20 atoms, 5×5×5 k-mesh, 900-point k-mesh for the density of states, spin-polarised): 3.4 to 4.2 min each on 16 vCPUs (Intel Xeon).", "Of these, the runs added for the analysis of the shells (methods run: r²SCAN) used 54 vCPU-minutes.", "Of these, the runs added for the analysis of the Fermi level (methods run: r²SCAN) used 67 vCPU-minutes.", "A calculation may also rest on runs that weren't added for it."]}}